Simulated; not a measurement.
{"formula": "TiRuSi", "space_group": "Pnma", "property": "plasma frequency and Fermi velocity", "method": {"name": "r²SCAN", "program": "The DFT code and BoltzTraP2 26.3.1", "known_error": "In our tests on 28 metals, its plasma frequencies missed the measured ones by 13% in the median and were mostly too high, most of all in the magnets Fe and FeSn, at 1.7 and 2.6 times the measured."}, "notes": ["BoltzTraP2 interpolated the bands from 1344 irreducible k-points. The sums over the Fermi surface are at 300 K, without spin–orbit coupling. The plasma frequency is Drude's, unscreened. All electrons are taken to have one mean free path λ, which isn't calculated. Correlations that make electrons heavier are left out.", "The remaining notes are on the crystal's structure and ground state.", "The crystal lies 55 meV per atom above another structure of this formula, a measured one (COD 1523929) in space group Ima2.", "A real form can lie above another if it is made at high pressure or temperature. DFT can also misrank two forms, as r²SCAN puts rutile above anatase, and hcp Co above bcc."], "caution": "Some of these results are doubtful; see the notes after them.", "structure": {"cell": {"a": 6.122, "b": 3.973, "c": 7.114}, "sites": [["Ti", "4c", 0.0086, 0.25, 0.1922], ["Ru", "4c", 0.163, 0.25, 0.5559], ["Si", "4c", 0.2775, 0.25, 0.8796]], "relaxed_in": "r²SCAN", "starting_structure": "a calculated one from the Materials Project"}, "values": {"plasma_frequency_eV": 1.37, "rms_fermi_velocity_1e5_m_per_s": 2.19, "resistivity_times_mean_free_path_1e-16_ohm_m2": 61.4, "lowest_plasma_frequency_eV": 1.12, "highest_plasma_frequency_eV": 1.51, "resistivity_times_mean_free_path_along_best_axis_1e-16_ohm_m2": 53.0, "resistivity_times_mean_free_path_along_worst_axis_1e-16_ohm_m2": 80.8}, "ground_state": {"method": "r²SCAN", "program": "dft", "energy_above_hull_meV_per_atom": 55, "magnetic_order": "none"}, "notes_on_the_results": {"notes": ["The plasma frequency is 1.51 eV along c, 1.46 along b and 1.12 along a, with a root mean square of 1.37.", "The resistivity times λ is 53.0 × 10⁻¹⁶ Ω m² along b, 56.6 along c and 80.8 along a, with a harmonic mean of 61.4.", "In this method it has few carriers, whose number rests on a slight overlap of the bands, so these figures are only rough."]}, "run_times": {"this_property": ["r²SCAN single point with band energies, 7 runs (12 atoms, 240 k-points): from 8 s (bands at 320 k-points) to 31 s (bands at 1,344 k-points) on 16 vCPUs (AMD EPYC), summing to 89 s.", "BoltzTraP2, band interpolation and Boltzmann transport, 4 runs (12 atoms, 8 bands): from 3 s (84 irreducible k-points) to 9 s (1,344 irreducible k-points) on 4 vCPUs (Intel Xeon), summing to 19 s.", "Together these used 25 vCPU-minutes."]}}